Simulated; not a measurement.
{"formula": "EuAuAs", "space_group": "P6_3/mmc", "property": "band gap", "method": {"name": "HSE06, without phonons or spin–orbit coupling", "program": "dft", "known_error": "In our tests HSE06 closed several narrow gaps, of up to 0.3 eV, and an optical one of 0.75 eV. A zero can also be false where the real crystal has a lower symmetry."}, "notes": ["The run keeps the crystal's symmetry, so it could miss a gap that needs orbitals or charges to order.", "The remaining notes are on the crystal's structure and ground state.", "r²SCAN puts Eu's filled 4f levels too high, which narrows the gap of a compound of divalent Eu or closes it, and its volume can be 5% too small.", "r²SCAN can choose the wrong magnetic order in a metal."], "structure": {"cell": {"a": 4.46, "c": 8.241}, "sites": [["Eu", "2a", 0, 0, 0], ["Au", "2c", "1/3", "2/3", 0.25], ["As", "2d", "1/3", "2/3", 0.75]], "relaxed_in": "r²SCAN", "starting_structure": "a calculated one from the Materials Project"}, "values": {"band_gap_eV": 0.0}, "measured": ["Measured: band gap 0 eV (metallic, no gap)."], "ground_state": {"method": "r²SCAN", "program": "dft", "energy_above_hull_meV_per_atom": 0, "band_gap_eV": 0.0, "band_gap_with_spin_orbit_eV": 0.0, "magnetic_order": "ferromagnetic"}, "notes_on_the_results": {"notes": ["Neither spin has a gap at the Fermi level in HSE06.", "The remaining notes are on the crystal's structure and ground state.", "Spin–orbit coupling takes the ground state's density of states at the Fermi level from 0.14 to 0.26 per eV per atom."]}, "run_times": {"this_property": ["HSE06 single point with band energies, 2 runs (6 atoms, 144 k-points, bands at 4 k-points, spin-polarised): 2.1 to 2.4 min each on 16 vCPUs (AMD EPYC).", "PBEsol+U single point, 2 runs (6 atoms, 32 k-points, spin-polarised): 7 s each on 4 vCPUs (AMD EPYC).", "PBEsol+U search for the lowest filling of the orbitals (6 atoms, 32 k-points, spin-polarised, light settings): 12 s on 4 vCPUs (AMD EPYC).", "Together these used 73 vCPU-minutes."]}}